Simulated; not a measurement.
{"formula": "BaGa2O4", "space_group": "Cc", "property": "relaxed structure and formation energy", "method": {"name": "r²SCAN", "program": "dft", "known_error": "On oxides and halides in our tests, it missed measured formation enthalpies by 0.07 eV per atom and volumes by 1% on average. Its competing phases and elements may have used one too. Put on one zero, their energies agreed within 0.13 meV per atom in nine of ten, but about one magnetic run in fifty ended in another state."}, "notes": ["A learned potential took the relaxation's first steps, and DFT finished it. No distortion of lower symmetry was looked for, except any that an order of spins or orbitals brings, so the crystal may be unstable against one.", "The hull is built from a list of measured and predicted phases of these elements, in the same method. Most of those were relaxed by a learned potential and then loosely by DFT, which in a few left the potential's cell as it was.", "A label such as Ga1 counts that element's sites, in the structure's order.", "The formation energy is relative to bcc Ba, α-Ga and O₂ molecules.", "The gap in r²SCAN is typically 20 to 30% too narrow, by our tests."], "structure": {"cell": {"a": 7.554, "b": 13.227, "c": 5.887, "beta": 129.23}, "sites": [["Ba", "4a", 0, 0.1265, 0], ["Ga", "4a", 0.113, 0.4338, 0.7511], ["Ga", "4a", 0.3216, 0.2206, 0.8103], ["O", "4a", 0.1031, 0.2457, 0.4134], ["O", "4a", 0.2318, 0.4835, 0.5756], ["O", "4a", 0.2293, 0.3115, 0.9551], ["O", "4a", 0.3121, 0.0928, 0.9348]], "relaxed_in": "r²SCAN", "before_relaxation": {"source": "a calculated one from the Alexandria database", "space_group": "Cc", "cell": {"a": 7.547, "b": 13.661, "c": 5.946, "beta": 128.49}, "sites": [["Ba", "4a", 0, 0.1287, 0], ["Ga", "4a", 0.1254, 0.4328, 0.7596], ["Ga", "4a", 0.3423, 0.2219, 0.8264], ["O", "4a", 0.1284, 0.2455, 0.43], ["O", "4a", 0.2423, 0.4858, 0.5821], ["O", "4a", 0.2482, 0.3137, 0.9648], ["O", "4a", 0.3266, 0.0983, 0.9532]]}}, "values": {"formation_energy_eV_per_atom": -2.396, "energy_above_hull_meV_per_atom": 58, "cohesive_energy_eV_per_atom": 5.12, "band_gap_eV": 3.58, "gap_is_direct": false, "least_direct_gap_eV": 3.59, "density_g_per_cm3": 4.97, "volume_Å3_per_atom": 16.27, "magnetic_order": "none", "dimensions_of_bonding": 3, "is_polar": true, "nearest_neighbours_Å": {"Ga–O": 1.85, "Ba–O": 2.57}, "neighbours": {"Ba": "8 O (5 at 2.57 to 2.75, 2 at 3.10 to 3.19 and 1 at 3.59 Å) and 4 Ga (1 at 3.43, 1 at 3.48 and 2 at 3.51 Å) [3 more O at 4.29 to 4.42 Å]", "Ga1 and Ga2": "4 O at 1.85 to 1.87 Å [GaO₄ tetrahedron, angles 97 to 129°]", "O1 and O3": "2 Ga at 1.85 to 1.87 Å (112 to 115° apart) and 2 Ba (1 at 2.57 to 2.62 and 1 at 3.10 to 3.19 Å)", "O2": "2 Ga at 1.87 Å (133° apart) and 2 Ba at 2.74 and 2.75 Å", "O4": "2 Ga at 1.85 and 1.86 Å (104° apart) and 2 Ba at 2.65 and 3.59 Å"}, "shortest_distances_of_other_pairs_Å": {"Ga–Ga": 2.92}, "lowest_mixture_of_other_formulas": [{"formula": "Ba2Ga6O11", "space_group": "Pnnm", "share_of_atoms": 0.543, "formation_energy_eV_per_atom": -2.368, "structure_is_from": "the Materials Project"}, {"formula": "Ba3Ga4O9", "space_group": "P-1", "share_of_atoms": 0.457, "formation_energy_eV_per_atom": -2.528, "structure_is_from": "the Materials Project"}], "energy_above_that_mixture_meV_per_atom": 45}, "notes_on_the_results": {"notes": ["Through its 8 O, Ba shares edges with 4 Ba and 4 Ga, and corners with 8 Ga. Through its 4 O, each Ga shares edges with 2 Ba, and corners with 4 Ba and 4 Ga (Ga–O–Ga 104 to 133°).", "The crystal lies 58 meV per atom above another structure of this formula, one built by analogy with a form of BaFe₂O₄, in space group Cmc2_1. That structure has a formation energy of −2.454 eV per atom and 15.3 Å³ per atom, and is listed with 28 atoms in its primitive cell. On its own mesh of k-points, that structure's gap is 3.9 eV in r²SCAN.", "No moments survive from a start with parallel spins.", "The band gap is indirect, from the zone-boundary point k = (0, 1, 0) to Γ. The least direct gap lies at Γ. Here k is in the reciprocal axes of the conventional cell."]}, "run_times": {"relaxation_and_ground_state": ["The learned potential PET-MAD, first guess at the structure, which DFT may not use (14 atoms): 16 s on 4 vCPUs (AMD EPYC).", "r²SCAN single point (14 atoms, 36 k-points, spin-polarised): 13 s on 4 vCPUs (AMD EPYC).", "r²SCAN single point (14 atoms, 200 k-points): 13 s on 16 vCPUs (AMD EPYC).", "r²SCAN relaxation (14 atoms, 36 k-points, 5 steps): 13 s on 4 vCPUs (AMD EPYC).", "r²SCAN single point with band energies (14 atoms, 36 k-points, bands at 92 k-points): 15 s on 16 vCPUs (AMD EPYC).", "r²SCAN single point with band energies (14 atoms, 36 k-points, bands at 10 k-points): 15 s on 4 vCPUs (AMD EPYC).", "Together these used 11 vCPU-minutes."]}}